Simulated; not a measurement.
{"formula": "NiFeS4", "space_group": "P2_1/c", "property": "relaxed structure and formation energy", "method": {"name": "r²SCAN", "program": "dft", "known_error": "On compounds other than oxides and halides in our tests, it missed measured formation enthalpies by 0.06 eV per atom and volumes by 1.6% on average. Its competing phases and elements may have used any of our builds. Put on one zero, their energies agreed within 0.13 meV per atom in nine of ten, but about one magnetic run in fifty ended in another state."}, "notes": ["A learned potential took the relaxation's first steps, and DFT finished it. No distortion of lower symmetry was looked for, except any that an order of spins or orbitals brings, so the crystal may be unstable against one.", "The hull is built from a list of measured and predicted phases of these elements, in the same method. Most of those were relaxed by a learned potential and then loosely by DFT, which in a few left the potential's cell as it was.", "In our tests the cohesive energies of 22 transition metals missed by 0.4 eV per atom on average, and a compound carries its elements' errors in proportion.", "A label such as S1 counts that element's sites, in the structure's order.", "Our list of phases has no other structure of this formula, so none was compared.", "The relaxed crystal is itself among the listed phases, one from the Materials Project.", "r²SCAN's large moments can open a gap in a chalcogenide or pnictide of Fe, Co or Ni that is really a metal, as FeSe is, though a real gap may also be over twice as wide.", "r²SCAN can choose the wrong magnetic order, or give one to a crystal that really has none."], "values": {"formation_energy_eV_per_atom": -0.459, "energy_above_hull_meV_per_atom": 14, "cohesive_energy_eV_per_atom": 3.98, "band_gap_eV": 0.69, "gap_is_direct": false, "least_direct_gap_eV": 0.89, "density_g_per_cm3": 4.74, "volume_Å3_per_atom": 14.18, "magnetic_order": "antiferromagnetic", "kind_of_order_is_decided_in_this_method": true, "net_moment_μB_per_formula_unit": 0.0, "dimensions_of_bonding": 3, "is_polar": false, "nearest_neighbours_Å": {"S–S": 2.09, "Fe–S": 2.27, "Ni–S": 2.36}, "neighbours": {"Ni": "6 S (4 at 2.36 and 2 at 2.41 Å) [NiS₆ octahedron, angles 86 to 94°]", "Fe": "6 S (2 at 2.27 and 4 at 2.28 Å) [FeS₆ octahedron, angles 86 to 94°]", "S1": "1 S at 2.09 Å, 1 Fe at 2.27 Å and 2 Ni at 2.36 Å", "S2": "1 S at 2.15 Å, 2 Fe at 2.28 Å and 1 Ni at 2.41 Å"}, "shortest_distances_of_other_pairs_Å": {"Ni–Ni": 3.91, "Fe–Fe": 3.91, "Ni–Fe": 3.91}, "lowest_mixture_of_other_formulas": [{"formula": "FeS2", "space_group": "Pnnm", "share_of_atoms": 0.5, "formation_energy_eV_per_atom": -0.518, "structure_is_from": "the Materials Project"}, {"formula": "NiS2", "space_group": "Pa-3", "share_of_atoms": 0.5, "formation_energy_eV_per_atom": -0.429, "structure_is_from": "the Materials Project"}], "energy_above_that_mixture_meV_per_atom": 14}, "structure": {"cell": {"a": 5.556, "b": 5.537, "c": 5.532, "beta": 89.83}, "sites": [["Ni", "2a", 0, 0, 0], ["Fe", "2d", 0.5, 0, 0.5], ["S", "4e", 0.1187, 0.1037, 0.6039], ["S", "4e", 0.4001, 0.6173, 0.6176]], "relaxed_in": "r²SCAN", "before_relaxation": {"source": "a calculated one from the Materials Project", "space_group": "P2_1/c", "cell": {"a": 5.477, "b": 5.537, "c": 5.524, "beta": 90.37}, "sites": [["Ni", "2a", 0, 0, 0], ["Fe", "2d", 0.5, 0, 0.5], ["S", "4e", 0.1188, 0.1071, 0.6046], ["S", "4e", 0.3939, 0.6188, 0.6191]]}}, "notes_on_the_results": {"notes": ["Through its 6 S, Ni shares corners with 4 Ni (Ni–S–Ni 112°) and 8 Fe. Through its 6 S, Fe shares corners with 8 Ni and 4 Fe (Fe–S–Fe 118°).", "The formation energy is relative to ferromagnetic fcc Ni, ferromagnetic bcc Fe and orthorhombic S₈.", "The FeS₂ in the mixture lies 11 meV per atom below its usual form, which is in space group Pa-3 (COD 7700358).", "The band gap is indirect, from the zone-boundary point k = (0, 0.5, 0) to the zone-boundary point k = (0.5, 0.5, 0.5). The least direct gap lies at the zone-boundary point k = (0, 0, 0.5). Here k is in the reciprocal axes of the conventional cell."]}, "run_times": {"relaxation_and_ground_state": ["The learned potential PET-OMat, first guess at the structure, which DFT may not use (12 atoms): 9 s on 4 vCPUs (AMD EPYC).", "r²SCAN single point, 2 runs (12 atoms): 15 s (54 k-points, spin-polarised) and 16 s (250 k-points, light settings) on 4 vCPUs (AMD EPYC).", "r²SCAN single point, 18 runs (spin-polarised): from 8 s (12 atoms, 250 k-points, light settings) to 41 s (24 atoms, 128 k-points, light settings) on 16 vCPUs (AMD EPYC), summing to 7.0 min.", "r²SCAN relaxation, 2 runs (12 atoms, spin-polarised): 19 s (250 k-points, 6 steps) and 20 s (108 k-points, 5 steps) on 16 vCPUs (AMD EPYC).", "r²SCAN single point with band energies, 2 runs (12 atoms, 250 k-points, spin-polarised): 22 s (bands at 76 k-points) and 44 s (bands at 359 k-points) on 16 vCPUs (AMD EPYC).", "Together these used 2.4 vCPU-hours."]}}